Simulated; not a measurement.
{"formula": "Ba4UPu3O12", "space_group": "P-1", "property": "Bader charges", "method": {"name": "r²SCAN+U (U = 1 eV on uranium and 1 eV on Pu), with Bader's analysis of the density", "program": "our DFT code", "known_error": "In our tests on over 100 crystals, our DFT code's and VASP's mean charges of an element differed by 0.01 e in the median, and by about 0.3 e at most, in perchlorates, where our DFT code's match a calculation with all the electrons."}, "notes": ["Sites are numbered by element in the order of the structure's list, and are given only where an element's atoms differ by 0.05 e or more.", "A Bader charge is not an oxidation state: in a salt it's usually smaller, and in an alloy it also counts how the atoms share the space.", "Our own script averages the atoms' charges, and gives any maximum of the density on a bond between two like atoms of a non-metal or metalloid to those atoms.", "The values leave out spin–orbit coupling.", "The remaining notes are on the crystal's structure and ground state.", "The ground state's moments on uranium and plutonium are the spins alone, without the orbital moments that spin–orbit coupling brings. The real moments on uranium and plutonium, and their order, may be quite different, or they may vanish.", "In our tests on UO₂, CeO₂ and CeF₃, the gap in r²SCAN+U was about 1 to 3 eV too narrow (against the measured gaps in Chen and Kaltsoyannis, J. Phys. Chem. C 126, 11426, 2022; Lukens et al., Chemical Science, 2023; and Itoh et al., Journal of Luminescence, 2009).", "With spin–orbit coupling a gap in r²SCAN+U is usually too narrow, so it needn't be nearer the real one than the gap without.", "r²SCAN+U can choose the wrong magnetic order, or give one to a crystal that really has none.", "With a U, an order of the f orbitals can distort a crystal far more than it really does."], "caution": "The crystal's structure or ground state is in some doubt; see the notes after the results.", "values": {"mean_charges_e": {"Ba": 1.58, "U": 2.76, "Pu": 2.28, "O": -1.33}, "charges_of_unlike_sites_e": {"Pu1": 2.35, "Pu2": 2.38, "Pu3": 2.12}, "mean_basin_volumes_Å3": {"Ba": 24.4, "U": 15.1, "Pu": 16.4, "O": 15.0}}, "structure": {"cell": {"a": 7.616, "b": 7.632, "c": 7.633, "alpha": 108.17, "beta": 110.02, "gamma": 110.16}, "sites": [["Ba", "1a", 0, 0, 0], ["Ba", "1e", 0.5, 0.5, 0], ["Ba", "1f", 0.5, 0, 0.5], ["Ba", "1g", 0, 0.5, 0.5], ["U", "1b", 0, 0, 0.5], ["Pu", "1c", 0, 0.5, 0], ["Pu", "1d", 0.5, 0, 0], ["Pu", "1h", 0.5, 0.5, 0.5], ["O", "2i", 0.0121, 0.7646, 0.2616], ["O", "2i", 0.1849, 0.4385, 0.2373], ["O", "2i", 0.1889, 0.9484, 0.7443], ["O", "2i", 0.2916, 0.2441, 0.5605], ["O", "2i", 0.3092, 0.7494, 0.0555], ["O", "2i", 0.4967, 0.7589, 0.7494]], "relaxed_in": "r²SCAN+U (U = 1 eV on uranium and 1 eV on Pu)", "starting_structure": "a calculated one from the Alexandria database"}, "ground_state": {"method": "r²SCAN+U", "program": "our DFT code", "energy_above_hull_meV_per_atom": 17, "magnetic_order": "ferromagnetic", "kind_of_order_is_decided_in_this_method": false}, "notes_on_the_results": {"notes": ["The remaining notes are on the crystal's structure and ground state.", "The crystal's relaxation moved far from the starting structure.", "The crystal's relaxation began in space group Im-3m with 20 atoms in the primitive cell, and didn't keep that symmetry.", "The magnetic order is undecided, since the lowest states are too close to rank with confidence."]}, "run_times": {"this_property": ["Our DFT code, r²SCAN+U single point with Bader charges (20 atoms, 150 k-points, spin-polarised): 3.4 min on 16 vCPUs (Intel Xeon)."]}}